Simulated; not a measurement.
{"material": "C2/m Ni₃Sn₄(20-1) on Fm-3m PrH₂(111)", "family": "joints between two conductors", "design": {"substrate": "PrH2", "film": "Ni3Sn4", "fit": 1}, "method": "One abrupt interface between two stoichiometric slabs in vacuum, at 0 K, with the film strained to the substrate. Indices are on the axes of each space group's standard setting. Each crystal was relaxed beforehand in r²SCAN+rVV10 in VASP. The learned potential PET-MAD ranked its faces and endings, and with D3 chose the arrangement, and but for magnetic metals and some other magnets set the film's thinning and inner displacements and each slab's far face, which DFT holds as they are. r²SCAN+rVV10 in our DFT code (PAW, 480 eV, dipole correction) relaxed up to 6 Å on each side of the interface, and the same atoms of each slab alone, for up to three pairs of endings. The values are those of the pair with the highest work of separation less the cost of its two cuts, which is the potential's less what the bare slabs gain in DFT.", "check_against_measurements": {"summary": "The works were compared with published values for 30 pairs. The 6 pairs of solid elements, whose values rest on estimated surface energies, were 0.27 J/m² off (root mean square), but the 24 of a metal on a carbide, nitride or boride, mostly measured as liquid drops and then raised by 28% (the median by which the solid metals' calculated surface energies exceed their liquids' measured surface tensions), were 1.3 J/m² too high on average, and their differences hardly beat predicting none (1.15 against 1.26 J/m²). The work functions of 41 faces, nearly all of elements, were 0.31 eV off, and 0.11 eV too low on average. Works between other compounds, and the distance, are unchecked. About a fifth of the library was added after this comparison: most of its magnets, ordered alloys and semimetals, every crystal of over 24 atoms, and those with Pr, Nd or a noble gas.", "properties": {"work of separation": {"bar": "missed, with an error in a change of 1.18 J/m², against a bar of 0.45 and 1.44 for predicting no change", "least_change_taken_as_resolved": "1.45 J/m²"}, "contact potential": {"bar": "missed, with an error in a change of 0.41 eV, against a bar of 0.30 and 0.82 for predicting no change", "least_change_taken_as_resolved": "0.45 eV"}}}, "warnings": ["The 4f electrons of Pr are held in the core, as for a trivalent atom, by pslibrary's PAW files with an added f projector that was set by agreement with VASP.", "Nothing tests how far the two crystals would react in time, or whether this interface could be grown. Other faces, endings or oxygen contents can give very different values."], "caution": "Some of these results are doubtful; see the notes after them.", "substrate": {"formula": "PrH2", "space_group": "Fm-3m", "lattice_lengths_A": [5.542, 5.542, 5.542], "face": "(111)", "cells_in_the_ending": 1, "outer_planes_before_relaxing": "H, Pr at 0.8 Å, H at 1.6 Å", "on_the_relaxed_bare_face": "each element's outermost atom lies at a depth of 0.0 Å for H and 0.9 Å for Pr", "bare_work_function_eV": 2.88}, "film": {"formula": "Ni3Sn4", "space_group": "C2/m", "lattice_lengths_A": [12.135, 4.041, 5.201], "face": "(20-1)", "cells_in_the_ending": 1, "outer_planes_before_relaxing": "Sn, Ni at 0.3 Å, Ni at 0.7 Å, Ni at 1.2 Å", "on_the_relaxed_bare_face": "each element's outermost atom lies at a depth of 0.0 Å for Sn and 0.6 Å for Ni", "note": "The lattice lengths are the unstrained crystal's, and the bare levels the strained film's.", "bare_work_function_eV": 4.43}, "fit": "2 cells of Ni₃Sn₄(20-1) on 4 of PrH₂(111), with [010] along [10-1], in 53.2 Å² and 90 atoms; the film is strained by −1.3% and −3.0% in the plane and +1.9% along its normal", "values": {"work_of_separation_J_per_m2": 1.96, "shortest_distance_across_A": 1.63, "contact_potential_eV": 1.56}, "standard_errors": {}, "definitions": {"work_of_separation_J_per_m2": "The energy to part the interface into two relaxed slabs, with the film still strained.", "shortest_distance_across_A": "The shortest distance between an atom of the substrate and one of the film.", "contact_potential_eV": "The film's work function less the substrate's, on the bare faces that join."}, "search": ["the learned potential PET-MAD, with D3's dispersion, relaxed 48 placings of 3 pairs of endings, and has a work of separation of 2.00 J/m² for this one", "PrH₂ ends, before relaxing and in one cell of its face, in H, Pr at 0.8 Å, H at 1.6 Å", "Ni₃Sn₄ ends, before relaxing and in one cell of its face, in Sn, Ni at 0.3 Å, Ni at 0.7 Å, Ni at 1.2 Å", "the potential has no spin, and was given La in place of Pr"], "other_endings": ["in the same DFT with Ni₃Sn₄ ending in Sn, Sn at 1.3 Å, Ni at 1.7 Å, Ni at 2.1 Å (the cut goes through a plane of Sn₂, and leaves it partly filled, with Sn), which ranks 0.51 J/m² behind: contact potential +1.62 eV and work of separation 1.47 J/m², with a bare work function of 4.50 eV for Ni₃Sn₄ and Sn–Pr nearest across (its joined cell's furthest atom, of H, moved 2.33 Å; less sure, for a rearranged joined cell)"], "bonding": "shortest distance across 1.63 Å (Ni–H, the film's atom first); contacts within 1.17 times their covalent radii and 0.7 Å of both atoms' shortest: Ni–H 3.8 per nm² at 1.63 Å, Sn–Pr 15.0 per nm² at 3.06–3.61 Å, Ni–Pr 7.5 per nm² at 3.14–3.56 Å", "structure": {"cell_A": [[3.918, 0.0, 0.0], [0.0, 13.574, 0.0], [0.0, 0.0, 38.4]], "symbols": "H Pr H H Pr H H Pr H H Pr H H Pr H H Pr H H Pr H H Pr H H Pr H H Pr H H Pr H H Pr H H Pr H H Pr H H Pr H H Pr H Sn Sn Sn Ni Ni Ni Sn Sn Sn Sn Ni Ni Ni Sn Sn Sn Sn Ni Ni Ni Sn Sn Sn Sn Ni Ni Ni Sn Sn Sn Sn Ni Ni Ni Sn Sn Sn Sn Ni Ni Ni Sn", "substrate_atoms": 48, "positions_from_the_learned_potential_A": [[3.91, 2.26, 6.72], [3.92, 13.57, 7.66], [1.95, 1.13, 8.44], [3.92, 0.0, 10.0], [1.96, 1.13, 10.88], [0.0, 2.26, 11.74], [1.91, 1.14, 13.33], [3.86, 2.27, 14.16], [3.9, 13.57, 15.0], [3.62, 2.33, 16.57], [3.86, 13.56, 17.46], [1.81, 1.12, 16.6], [1.96, 5.66, 6.72], [1.96, 3.39, 7.66], [3.91, 4.52, 8.44], [1.96, 3.39, 10.0], [0.0, 4.52, 10.88], [1.96, 5.66, 11.74], [0.0, 4.52, 13.33], [1.97, 5.66, 14.15], [1.88, 3.4, 14.99], [1.95, 5.56, 16.57], [1.58, 3.37, 17.45], [3.5, 4.59, 18.28], [3.91, 9.05, 6.72], [3.92, 6.78, 7.66], [1.95, 7.91, 8.44], [3.92, 6.79, 10.0], [1.96, 7.92, 10.88], [0.0, 9.05, 11.74], [2.02, 7.93, 13.33], [0.08, 9.05, 14.17], [0.02, 6.78, 15.0], [0.31, 9.13, 16.57], [0.07, 6.77, 17.47], [2.13, 7.91, 16.58], [1.96, 12.44, 6.72], [1.96, 10.18, 7.66], [3.91, 11.31, 8.44], [1.96, 10.18, 10.0], [0.0, 11.31, 10.88], [1.96, 12.44, 11.74], [0.0, 11.3, 13.33], [1.96, 12.44, 14.15], [2.05, 10.19, 14.99], [1.98, 12.35, 16.56], [2.36, 10.17, 17.45], [0.43, 11.37, 18.28], [0.99, 9.5, 31.68], [2.95, 11.93, 31.49], [0.99, 0.39, 30.13], [0.99, 11.35, 29.71], [0.99, 8.62, 29.29], [2.95, 12.77, 28.79], [2.95, 10.11, 28.64], [0.99, 12.25, 27.17], [0.99, 7.79, 26.93], [2.95, 9.93, 25.6], [0.99, 0.5, 25.28], [0.99, 11.37, 24.82], [0.98, 8.68, 24.38], [2.95, 12.82, 24.03], [2.92, 8.14, 22.71], [0.92, 10.53, 22.49], [2.93, 12.59, 20.93], [2.85, 9.98, 20.92], [2.91, 7.29, 20.3], [0.92, 11.4, 19.83], [0.89, 8.8, 19.78], [2.95, 2.71, 31.68], [0.99, 5.14, 31.49], [2.95, 7.18, 30.13], [2.95, 4.56, 29.71], [2.95, 1.83, 29.29], [0.99, 5.99, 28.79], [0.99, 3.32, 28.64], [2.95, 5.46, 27.17], [2.95, 1.0, 26.93], [0.99, 3.15, 25.6], [2.95, 7.29, 25.28], [2.95, 4.59, 24.82], [2.96, 1.89, 24.38], [0.99, 6.04, 24.03], [1.03, 1.35, 22.71], [3.02, 3.74, 22.49], [1.02, 5.8, 20.94], [1.09, 3.19, 20.92], [1.04, 0.5, 20.3], [3.02, 4.61, 19.83], [3.05, 2.02, 19.79]], "relaxed_positions_A": [[3.91, 2.26, 6.72], [3.92, 13.57, 7.66], [1.95, 1.13, 8.44], [3.92, 0.0, 10.0], [1.96, 1.13, 10.88], [0.0, 2.26, 11.74], [1.91, 1.11, 13.3], [3.86, 2.27, 14.08], [3.9, 13.56, 14.96], [3.61, 2.32, 16.48], [3.8, 13.52, 17.38], [1.79, 1.07, 16.74], [1.96, 5.66, 6.72], [1.96, 3.39, 7.66], [3.91, 4.52, 8.44], [1.96, 3.39, 10.0], [0.0, 4.52, 10.88], [1.96, 5.66, 11.74], [0.0, 4.52, 13.3], [1.97, 5.62, 14.1], [1.87, 3.38, 14.93], [1.95, 5.52, 16.5], [1.58, 3.32, 17.35], [3.52, 4.56, 18.13], [3.91, 9.05, 6.72], [3.92, 6.78, 7.66], [1.95, 7.91, 8.44], [3.92, 6.79, 10.0], [1.96, 7.92, 10.88], [0.0, 9.05, 11.74], [2.01, 7.9, 13.3], [0.07, 9.06, 14.08], [0.03, 6.77, 14.96], [0.32, 9.11, 16.48], [0.13, 6.74, 17.38], [2.14, 7.86, 16.73], [1.96, 12.44, 6.72], [1.96, 10.18, 7.66], [3.91, 11.31, 8.44], [1.96, 10.18, 10.0], [0.0, 11.31, 10.88], [1.96, 12.44, 11.74], [0.0, 11.31, 13.3], [1.96, 12.41, 14.1], [2.06, 10.17, 14.93], [1.97, 12.3, 16.5], [2.35, 10.11, 17.34], [0.41, 11.35, 18.13], [0.99, 9.55, 31.63], [2.95, 11.97, 31.44], [0.99, 0.44, 30.07], [0.99, 11.39, 29.66], [0.99, 8.67, 29.24], [2.95, 12.82, 28.74], [2.95, 10.15, 28.59], [0.99, 12.29, 27.12], [0.99, 7.84, 26.88], [2.95, 9.98, 25.55], [0.99, 0.55, 25.23], [0.99, 11.42, 24.77], [0.98, 8.73, 24.35], [2.95, 12.88, 23.93], [2.9, 8.18, 22.65], [0.89, 10.57, 22.44], [2.92, 12.6, 20.76], [2.82, 10.01, 20.88], [2.88, 7.35, 20.22], [0.92, 11.44, 19.67], [0.86, 8.86, 19.7], [2.95, 2.76, 31.63], [0.99, 5.19, 31.44], [2.95, 7.23, 30.07], [2.95, 4.61, 29.66], [2.95, 1.88, 29.24], [0.99, 6.03, 28.74], [0.99, 3.36, 28.59], [2.95, 5.51, 27.12], [2.95, 1.05, 26.88], [0.99, 3.19, 25.55], [2.95, 7.33, 25.23], [2.95, 4.63, 24.77], [2.96, 1.95, 24.35], [0.99, 6.09, 23.93], [1.04, 1.39, 22.65], [3.05, 3.78, 22.44], [1.01, 5.82, 20.76], [1.12, 3.22, 20.88], [1.06, 0.57, 20.22], [3.02, 4.65, 19.67], [3.08, 2.08, 19.7]], "largest_force_eV_per_A": 0.028}, "notes_on_the_results": {"warnings": ["The joined cell has rearranged, moving an atom of H in PrH₂ by 1.4 Å, and another search could end elsewhere."]}, "run_times": ["structure search with the learned potential PET-MAD and D3 (90 atoms): 212 s on 16 vCPUs (AMD EPYC).", "r²SCAN+rVV10 relaxation of a slab in our DFT code, 5 runs (42 to 90 atoms): 70 to 925 s each on 16 vCPUs (AMD EPYC, Intel Xeon).", "r²SCAN+rVV10 single point of a slab in our DFT code, 5 runs (42 to 90 atoms): 56 to 362 s each on 16 vCPUs (Intel Xeon)."]}